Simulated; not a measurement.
{"formula": "CsHg2InCl8", "space_group": "P-1", "property": "relaxed structure and formation energy", "method": {"name": "r²SCAN+rVV10", "program": "dft"}, "notes": ["The values with spin–orbit coupling rest on a further run, with no atom moved. All the others leave it out.", "The hull is built from a list of measured and predicted phases of these elements, in the same method. Most of those were relaxed by a learned potential and then loosely by DFT, which in a few left the potential's cell as it was.", "A label such as Cl1 counts that element's sites, in the structure's order.", "The formation energy is relative to bcc Cs, solid Hg, fcc In and Cl₂ molecules.", "Our list of phases has no other structure of this formula, so none was compared.", "The gap of a halide in r²SCAN+rVV10 is typically 25 to 35% too narrow, by our tests."], "structure": {"cell": {"a": 6.41, "b": 6.777, "c": 8.669, "alpha": 108.67, "beta": 95.71, "gamma": 99.11}, "sites": [["Cs", "1a", 0, 0, 0], ["Hg", "2i", 0.4605, 0.3138, 0.7592], ["In", "1g", 0, 0.5, 0.5], ["Cl", "2i", 0.094, 0.5572, 0.2375], ["Cl", "2i", 0.2399, 0.8382, 0.6605], ["Cl", "2i", 0.306, 0.2816, 0.4909], ["Cl", "2i", 0.4595, 0.7395, -0.0134]], "relaxed_in": "r²SCAN+rVV10", "before_relaxation": {"source": "a calculated one from the Alexandria database", "space_group": "P-1", "cell": {"a": 6.653, "b": 7.21, "c": 9.239, "alpha": 110.74, "beta": 95.63, "gamma": 98.94}, "sites": [["Cs", "1a", 0, 0, 0], ["Hg", "2i", 0.4663, 0.3167, 0.7611], ["In", "1g", 0, 0.5, 0.5], ["Cl", "2i", 0.1184, 0.5346, 0.2521], ["Cl", "2i", 0.2271, 0.8219, 0.6666], ["Cl", "2i", 0.3016, 0.2856, 0.5113], ["Cl", "2i", 0.4515, 0.7389, 0.0034]]}}, "values": {"formation_energy_eV_per_atom": -1.277, "energy_above_hull_meV_per_atom": 63, "cohesive_energy_eV_per_atom": 2.56, "band_gap_eV": 2.81, "gap_is_direct": false, "least_direct_gap_eV": 2.96, "density_g_per_cm3": 4.45, "volume_Å3_per_atom": 28.97, "magnetic_order": "none", "formation_energy_with_spin_orbit_eV_per_atom": -1.274, "band_gap_with_spin_orbit_eV": 2.81, "least_direct_gap_with_spin_orbit_eV": 2.96, "dimensions_of_bonding": 3, "is_polar": false, "nearest_neighbours_Å": {"Hg–Cl": 2.36, "In–Cl": 2.44, "Cs–Cl": 3.41}, "neighbours": {"Cs": "12 Cl (8 at 3.41 to 3.66 and 4 at 4.19 to 4.23 Å)", "Hg": "5 Cl (2 at 2.36 and 3 at 2.85 to 3.11 Å, the nearest two 164° apart)", "In": "6 Cl (2 at 2.44, 2 at 2.54 and 2 at 2.63 Å) [InCl₆ octahedron, angles 87 to 93°]", "Cl1": "1 In at 2.54 Å, 1 Hg at 2.85 Å (In–Cl–Hg 115°) and 2 Cs at 3.59 and 4.23 Å", "Cl2": "1 In at 2.44 Å, 1 Hg at 3.11 Å and 1 Cs at 3.41 Å", "Cl3": "1 Hg at 2.36 Å, 1 In at 2.63 Å (Hg–Cl–In 111°) and 1 Cs at 4.19 Å", "Cl4": "2 Hg at 2.36 and 2.93 Å (100° apart) and 2 Cs at 3.60 and 3.66 Å"}, "lowest_mixture_of_other_formulas": [{"formula": "HgCl2", "space_group": "Pnma", "share_of_atoms": 0.5, "formation_energy_eV_per_atom": -0.845, "structure_is_from": "the Materials Project"}, {"formula": "Cs3In2Cl9", "space_group": "R-3c", "share_of_atoms": 0.389, "formation_energy_eV_per_atom": -1.942, "structure_is_from": "the Materials Project"}, {"formula": "InCl3", "space_group": "C2/m", "share_of_atoms": 0.111, "formation_energy_eV_per_atom": -1.461, "structure_is_by_analogy": true}], "energy_above_that_mixture_meV_per_atom": 63}, "notes_on_the_results": {"notes": ["DFT reaches this structure both by itself and after a learned potential has taken the relaxation's first steps. No distortion of lower symmetry was looked for, except any that an order of spins or orbitals brings, so the crystal may be unstable against one.", "Through its 5 Cl, Hg shares an edge with 1 Hg, and corners with 3 In. Through its 6 Cl, In shares corners with 6 Hg. That count leaves out Cs.", "No moments survive from a start with parallel spins.", "The band gap is indirect, from a point near k = (0.27, 0.17, −0.52) to Γ. The least direct gap lies at Γ. Here k is in the reciprocal axes of the conventional cell."], "on_the_method": {"known_error": "On compounds with a large volume per atom in our tests, it missed measured formation enthalpies by 0.06 eV per atom and volumes by 1.7% on average. Its competing phases and elements may have used any of our builds. Put on one zero, their energies agreed within 0.13 meV per atom in nine of ten, but about one magnetic run in fifty ended in another state."}}, "run_times": {"relaxation_and_ground_state": ["The learned potential PET-MAD, first guess at the structure, which DFT may not use (12 atoms): 13 s on 4 vCPUs (Intel Xeon).", "r²SCAN+rVV10 single point, 3 runs (12 atoms): from 6 s (30 k-points, spin-polarised) to 22 s (120 k-points) on 16 vCPUs, summing to 35 s.", "r²SCAN+rVV10 single point (12 atoms, 18 k-points): 17 s on 4 vCPUs (Intel Xeon).", "r²SCAN+rVV10 relaxation, 3 runs (12 atoms): from 9 s (18 k-points, 2 steps) to 19 s (18 k-points, 7 steps) on 16 vCPUs (Intel Xeon), summing to 45 s.", "r²SCAN+rVV10 single point with band energies, 2 runs (12 atoms, 36 k-points): 10 s (bands at 22 k-points) and 19 s (bands at 117 k-points) on 16 vCPUs (Intel Xeon).", "r²SCAN+rVV10+SOC single point with band energies (12 atoms, 18 k-points, bands at 13 k-points): 15 s on 16 vCPUs (Intel Xeon).", "Together these used 35 vCPU-minutes."]}}